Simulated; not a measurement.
{"material": "amorphous SiO₂/largely crystalline HfO₂ with an oxide layer of 75% Al and 25% V", "family": "dipole layers between amorphous silica and largely crystalline hafnia", "design": {"dopant": "V", "codopant": "Al", "share": 75}, "added_cations_1e14_per_cm2": {"Al": 5.44, "V": 1.81}, "method": "Learned potentials made this structure. NEP89 quenched the two films, and PET-MAD relaxed them, and then, with every mass set to 25 u, melted the middle of the stack at 5000 K, held it at 3200 K for 4.5 ps, cooled it to 1400 K in 9 ps and then to 100 K, and relaxed it. r²SCAN at 500 eV (PAW, Γ point, dipole correction) then relaxed it for up to 12 steps, towards 0.12 eV/Å. Atoms tagged 0 stayed where the potentials put them, and those tagged 2 moved as one body. The undoped stacks' and crystalline oxides' values were calculated beforehand in the DFT code, with the same PAW files. A threshold shift is the vacuum step of a blank, which is the same stack with a layer of HfO₂, less this stack's.", "check_against_measurements": "This method missed its check: for six elements, differences between mean shifts were 0.32 V off, where 0.25 was allowed and predicting no change gives 0.44. That supports a large change's direction, and not its size. The other quantities are unchecked. Measured with Al alone, in other stacks: +40 mV for each 10¹⁴/cm² (Suarez-Segovia et al., IEEE Electron Device Letters), and +0.12 V for 0.56 nm of its oxide (Zheng et al., IEEE Transactions on Electron Devices, 2022). No measured shift was compared for V.", "limits": "There is no silicon channel, gate metal or fixed charge, and the layer was put at the interface by hand. The potentials have no explicit long-range electrostatics. PET-MAD's energies favour large dipoles more than r²SCAN's do, so it probably exaggerates differences between layers. The slab's free faces can set its gap. The melt's height is fixed by an assumed volume for each oxide, which the added thickness mostly repeats.", "note": "This is one small glass. Its step scatters from glass to glass by 0.6 to 1.2 V, depending on the layer, so only the mean of many is a prediction. A state's shares are as the DFT code divides it among the atoms, and another division would give other shares.", "zero_of_the_shifts": "The blank only adds HfO₂ to HfO₂, which should shift nothing, yet its vacuum step lies 0.26 ± 0.05 V from that of the stack with no layer, for an unknown cause. So the zero of these shifts is unsure by about that much, and those from the blank were mostly more negative than the measured ones.", "threshold_shift_of_all_cells_V": {"mean": 0.284, "standard_error": 0.077, "cells": 127, "mean_from_the_stack_with_no_layer": 0.555}, "r2SCAN": {"vacuum_step_hafnia_less_silica_eV": -1.522, "slab_gap_eV": 2.783, "highest_filled_state_shares": {"Si": 0.0, "O": 0.95, "Hf": 0.04, "Al": 0.0, "V": 0.0}, "lowest_empty_state_shares": {"Si": 0.0, "O": 0.28, "Hf": 0.03, "Al": 0.01, "V": 0.68}, "threshold_shift_V": -0.453, "largest_force_left_eV_per_angstrom": 0.06, "dopants": {"Al": {"effective_coordination_number": 3.94, "oxygen_bond_angstrom": 1.759, "share_of_its_oxygens_on_Si": 0.35, "share_of_its_oxygens_on_Hf": 0.65}, "V": {"effective_coordination_number": 3.97, "oxygen_bond_angstrom": 1.712, "share_of_its_oxygens_on_Si": 0.0, "share_of_its_oxygens_on_Hf": 0.88}}, "Si_O_Si_bridges": 44, "oxygens_on_one_Si": 8, "O_O_bonds": 0}, "structure_from_the_learned_potentials": {"cell_angstrom": [10.5, 10.5, 29.0], "elements": "Si Si O O O Si O Si Si O O Si O O Si O O O O O O Si O O Si Si Si Si O O O Si O O O O Si O Si O O O O O Si O O O Si O O Si O Si O O Si O O O Si O Si O O O O O Si O Si O O O O Hf O Hf O Hf O O Hf O Hf Hf O O Hf O O O Hf O Hf O Hf O O O Hf O Hf O Hf Hf O Hf O O O O O O O O O O O O Hf O O O O Hf Hf O O Hf O O O Hf Hf Hf O Hf O O Hf O O O O O Al Al O Al O Al O O V O Al O O O Al O V O O O", "tags": "0110110001000111101101101011110110011101111111001001001110100000110001002121111122221222211212122111112211122121112121212212121212222122211122111111111111111111111111", "positions_angstrom": [[5.265, 9.789, 6.29], [7.62, 5.717, 9.363], [9.548, 4.52, 19.741], [4.364, 3.748, 6.695], [8.647, 5.087, 10.475], [1.609, 4.323, 12.654], [2.082, 4.79, 7.345], [4.171, 7.804, 8.303], [0.012, 1.104, 7.017], [3.265, 9.57, 11.944], [4.382, 6.175, 8.023], [0.307, 8.926, 6.025], [2.952, 1.602, 7.5], [8.924, 0.154, 10.294], [9.047, 9.204, 10.96], [8.654, 4.404, 14.145], [7.272, 6.43, 12.899], [5.263, 8.869, 7.667], [9.797, 2.674, 10.857], [7.502, 8.852, 11.686], [6.665, 4.502, 8.815], [3.526, 8.044, 11.491], [1.791, 2.925, 9.245], [0.81, 10.486, 6.128], [10.469, 9.585, 13.457], [8.231, 9.89, 6.262], [0.922, 6.937, 13.099], [6.585, 7.33, 11.765], [3.18, 4.268, 12.206], [3.612, 1.719, 12.025], [0.596, 0.721, 8.515], [8.61, 5.975, 13.766], [7.786, 1.357, 12.198], [3.448, 6.298, 5.654], [4.139, 8.991, 5.364], [6.917, 8.904, 15.981], [3.858, 0.368, 11.184], [7.541, 2.302, 9.765], [2.056, 1.378, 8.833], [2.142, 7.318, 12.021], [9.308, 8.098, 9.851], [0.652, 8.213, 14.167], [6.712, 6.754, 10.26], [4.917, 3.009, 13.795], [10.029, 4.225, 10.403], [5.444, 0.142, 11.051], [1.498, 8.148, 5.234], [10.365, 4.466, 8.822], [8.543, 1.657, 10.826], [6.758, 9.815, 5.603], [2.825, 8.132, 7.445], [6.215, 3.184, 9.667], [8.307, 6.558, 8.114], [2.994, 7.885, 5.837], [3.803, 7.959, 9.878], [2.946, 0.51, 9.841], [4.332, 3.15, 12.257], [8.932, 0.849, 6.654], [10.35, 9.148, 11.896], [9.318, 9.075, 5.336], [3.603, 5.219, 6.915], [0.397, 2.699, 6.906], [4.455, 2.186, 7.301], [5.073, 0.924, 6.464], [5.468, 3.454, 11.107], [0.738, 4.746, 11.332], [5.297, 2.321, 8.7], [10.45, 8.149, 7.444], [1.056, 3.74, 8.015], [5.016, 7.606, 12.107], [9.045, 8.014, 8.273], [8.076, 9.159, 7.695], [2.138, 5.776, 23.706], [9.157, 9.898, 20.122], [9.133, 5.776, 23.703], [2.975, 0.36, 16.624], [4.206, 6.963, 17.568], [3.732, 5.923, 19.488], [8.597, 6.726, 15.204], [7.584, 0.676, 19.523], [9.127, 2.967, 23.762], [2.132, 0.526, 23.712], [0.384, 1.818, 23.34], [0.388, 0.564, 21.757], [6.771, 4.055, 18.22], [9.14, 9.655, 22.243], [9.138, 0.527, 23.714], [0.384, 3.29, 21.954], [3.886, 7.066, 23.338], [5.706, 5.007, 19.799], [1.597, 1.88, 19.815], [5.635, 8.216, 23.766], [7.041, 6.877, 19.838], [5.631, 0.525, 23.699], [8.302, 7.604, 16.912], [7.393, 0.559, 21.756], [2.136, 4.403, 22.235], [9.463, 9.31, 16.376], [8.972, 7.212, 20.249], [2.531, 9.258, 15.709], [3.838, 3.242, 16.02], [5.72, 10.12, 20.122], [9.131, 4.401, 22.237], [7.371, 5.812, 21.756], [0.04, 6.329, 19.622], [4.031, 9.223, 19.653], [3.351, 2.199, 17.917], [5.628, 4.406, 22.239], [2.138, 2.968, 23.763], [7.507, 5.994, 18.087], [2.136, 8.218, 23.764], [0.936, 0.271, 13.787], [2.154, 9.698, 20.157], [0.803, 3.484, 17.885], [7.39, 8.536, 21.954], [1.243, 10.168, 17.748], [5.631, 5.774, 23.717], [5.01, 7.502, 19.953], [3.873, 0.557, 21.751], [7.09, 8.439, 18.509], [5.636, 9.647, 22.235], [5.628, 2.966, 23.763], [10.187, 7.278, 17.805], [3.886, 8.532, 21.946], [2.05, 6.954, 19.537], [3.88, 1.816, 23.332], [8.069, 0.112, 15.437], [3.882, 3.28, 21.938], [2.412, 4.363, 20.072], [7.385, 7.065, 23.34], [0.388, 8.536, 21.944], [0.39, 5.813, 21.751], [7.378, 3.286, 21.944], [0.405, 0.213, 19.577], [0.388, 7.07, 23.334], [2.137, 9.654, 22.237], [3.89, 5.809, 21.754], [0.83, 8.548, 16.468], [1.691, 6.701, 16.282], [4.582, 1.295, 15.763], [7.381, 1.82, 23.334], [9.14, 8.216, 23.766], [6.275, 0.052, 13.927], [5.556, 3.705, 16.81], [8.539, 3.638, 17.145], [1.486, 5.566, 13.717], [5.738, 1.605, 14.493], [8.576, 3.163, 15.386], [2.125, 1.999, 15.668], [6.156, 9.507, 17.437], [9.705, 1.789, 15.336], [0.776, 1.824, 14.529], [9.838, 6.561, 12.81], [7.188, 0.426, 17.558], [2.152, 3.085, 18.839], [3.128, 4.68, 17.67], [9.649, 3.263, 18.48], [8.938, 9.825, 13.862], [4.425, 9.773, 17.769], [3.766, 5.159, 15.228], [6.702, 10.48, 12.248], [7.243, 2.034, 15.221], [3.201, 6.046, 16.555], [7.037, 2.536, 19.403], [9.507, 1.596, 18.987], [1.058, 3.028, 13.35]]}, "structure_after_r2SCAN": {"cell_angstrom": [10.5, 10.5, 29.0], "elements": "Si Si O O O Si O Si Si O O Si O O Si O O O O O O Si O O Si Si Si Si O O O Si O O O O Si O Si O O O O O Si O O O Si O O Si O Si O O Si O O O Si O Si O O O O O Si O Si O O O O Hf O Hf O Hf O O Hf O Hf Hf O O Hf O O O Hf O Hf O Hf O O O Hf O Hf O Hf Hf O Hf O O O O O O O O O O O O Hf O O O O Hf Hf O O Hf O O O Hf Hf Hf O Hf O O Hf O O O O O Al Al O Al O Al O O V O Al O O O Al O V O O O", "tags": "0110110001000111101101101011110110011101111111001001001110100000110001002121111122221222211212122111112211122121112121212212121212222122211122111111111111111111111111", "positions_angstrom": [[5.265, 9.789, 6.29], [7.62, 5.724, 9.362], [10.037, 5.021, 19.609], [4.364, 3.748, 6.695], [8.664, 5.129, 10.479], [1.706, 4.482, 12.576], [2.082, 4.79, 7.345], [4.171, 7.804, 8.303], [0.012, 1.104, 7.017], [3.363, 9.662, 11.962], [4.382, 6.175, 8.023], [0.307, 8.926, 6.025], [2.952, 1.602, 7.5], [9.001, 0.237, 10.259], [9.172, 9.3, 10.931], [8.937, 4.662, 14.068], [7.43, 6.589, 12.879], [5.263, 8.869, 7.667], [9.853, 2.753, 10.865], [7.617, 8.963, 11.668], [6.665, 4.502, 8.815], [3.662, 8.151, 11.482], [1.795, 2.928, 9.238], [0.81, 10.486, 6.128], [10.686, 9.786, 13.346], [8.231, 9.89, 6.262], [1.089, 7.106, 13.063], [6.71, 7.451, 11.738], [3.276, 4.401, 12.113], [3.705, 1.824, 12.041], [0.596, 0.721, 8.515], [8.81, 6.219, 13.706], [7.816, 1.492, 12.125], [3.448, 6.298, 5.654], [4.139, 8.991, 5.364], [7.288, 9.241, 15.931], [3.922, 0.468, 11.191], [7.62, 2.327, 9.661], [2.056, 1.378, 8.833], [2.295, 7.399, 11.977], [9.347, 8.152, 9.846], [0.893, 8.428, 14.082], [6.759, 6.807, 10.257], [5.085, 3.228, 13.71], [10.064, 4.3, 10.407], [5.507, 0.23, 11.034], [1.498, 8.148, 5.234], [10.365, 4.466, 8.822], [8.608, 1.737, 10.768], [6.758, 9.815, 5.603], [2.825, 8.132, 7.445], [6.264, 3.169, 9.628], [8.307, 6.558, 8.114], [2.994, 7.885, 5.837], [3.881, 8.019, 9.874], [2.967, 0.572, 9.875], [4.417, 3.27, 12.204], [8.932, 0.849, 6.654], [10.543, 9.323, 11.79], [9.318, 9.075, 5.336], [3.603, 5.219, 6.915], [0.397, 2.699, 6.906], [4.455, 2.186, 7.301], [5.073, 0.924, 6.464], [5.562, 3.49, 11.064], [0.787, 4.884, 11.282], [5.297, 2.321, 8.7], [10.45, 8.149, 7.444], [1.056, 3.74, 8.015], [5.152, 7.747, 12.104], [9.045, 8.014, 8.273], [8.076, 9.159, 7.695], [2.622, 6.326, 23.589], [9.635, 10.406, 20.012], [9.618, 6.326, 23.586], [3.383, 0.743, 16.556], [4.833, 7.283, 17.406], [4.225, 6.41, 19.338], [8.841, 7.011, 15.116], [8.032, 1.152, 19.395], [9.611, 3.517, 23.645], [2.616, 1.076, 23.595], [0.869, 2.368, 23.223], [0.872, 1.114, 21.64], [7.146, 4.494, 18.091], [9.624, 10.205, 22.126], [9.622, 1.077, 23.597], [0.868, 3.84, 21.837], [4.37, 7.616, 23.221], [6.159, 5.464, 19.719], [1.973, 2.458, 19.705], [6.119, 8.766, 23.648], [7.528, 7.327, 19.727], [6.115, 1.076, 23.582], [8.72, 7.969, 16.797], [7.877, 1.109, 21.639], [2.62, 4.954, 22.118], [9.854, 9.668, 16.223], [9.484, 7.693, 20.1], [2.906, 9.73, 15.535], [4.21, 3.622, 15.899], [6.186, 10.592, 19.988], [9.615, 4.951, 22.12], [7.856, 6.362, 21.639], [0.551, 6.821, 19.496], [4.472, 9.678, 19.592], [3.705, 2.666, 17.806], [6.112, 4.956, 22.122], [2.622, 3.518, 23.646], [7.969, 6.398, 18.006], [2.62, 8.768, 23.647], [1.149, 0.457, 13.746], [2.624, 10.285, 20.046], [1.204, 3.978, 17.712], [7.874, 9.086, 21.836], [1.637, 10.573, 17.64], [6.115, 6.324, 23.6], [5.5, 7.974, 19.827], [4.358, 1.107, 21.634], [7.603, 8.872, 18.425], [6.12, 10.197, 22.118], [6.112, 3.516, 23.646], [10.657, 7.649, 17.635], [4.371, 9.082, 21.828], [2.603, 7.539, 19.394], [4.364, 2.367, 23.215], [8.396, 0.429, 15.328], [4.367, 3.83, 21.821], [2.832, 4.92, 19.939], [7.869, 7.615, 23.223], [0.872, 9.086, 21.826], [0.874, 6.363, 21.634], [7.862, 3.836, 21.827], [0.858, 0.743, 19.454], [0.872, 7.62, 23.217], [2.621, 10.204, 22.12], [4.374, 6.359, 21.637], [1.24, 8.974, 16.333], [2.253, 7.197, 16.155], [4.996, 1.693, 15.773], [7.865, 2.37, 23.217], [9.625, 8.766, 23.649], [6.434, 0.275, 13.908], [5.929, 4.119, 16.685], [8.902, 4.028, 17.026], [1.596, 5.705, 13.677], [6.039, 1.89, 14.392], [8.911, 3.442, 15.307], [2.493, 2.31, 15.528], [6.574, 9.883, 17.392], [10.023, 2.045, 15.325], [1.081, 2.021, 14.486], [10.005, 6.815, 12.728], [7.593, 0.82, 17.45], [2.546, 3.627, 18.696], [3.524, 5.142, 17.531], [10.063, 3.76, 18.347], [9.153, 10.061, 13.729], [4.833, 10.136, 17.69], [4.18, 5.524, 15.053], [6.776, 10.59, 12.222], [7.575, 2.339, 15.035], [3.731, 6.466, 16.388], [7.448, 2.999, 19.286], [9.931, 2.095, 18.862], [1.177, 3.173, 13.244]]}, "run_times": ["melt and quench of 2 cells with the learned potential PET-MAD, 64 runs (166 atoms): 2,394 to 5,449 s each on 4 vCPUs (AMD EPYC, Intel Xeon).", "r²SCAN relaxation, 128 runs (166 atoms): 111 to 646 s each on 16 vCPUs (AMD EPYC, Intel Xeon).", "HSE06 single point, 4 runs (166 atoms): 408 to 1,117 s each on 16 vCPUs (AMD EPYC, Intel Xeon)."]}